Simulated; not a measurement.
{"formula": "GdVO4", "space_group": "I4_1/amd", "property": "the elastic constants, and the bulk, shear and Young's moduli", "method": {"name": "small strains, starting from the crystal as relaxed in rev-vdW-DF2", "program": "VASP 6.6.1", "run_in": "rev-vdW-DF2", "as_run": ["VASP strained the relaxed crystal, in rev-vdW-DF2."], "in_general": "The cell is strained slightly along each independent direction, its atoms are relaxed, and the elastic constants are read from the stresses, in the ground state's own method and magnetic order. The moduli are Hill's means for a dense polycrystal at 0 K. They say how a perfect crystal gives at first, and nothing of when it yields or breaks. Our DFT code, VASP or ABINIT gives the forces and stresses, and our own scripts fit the constants to them. Outside our DFT code they also relax the atoms, and they correct VASP's stress for its cutoff."}, "notes": ["VASP strained the relaxed crystal, in rev-vdW-DF2."], "caution": "Some of these results are doubtful; see the notes after them.", "structure": {"origin_choice": 2, "cell": {"a": 7.226, "c": 6.353}, "sites": [["Gd", "4a", 0, 0.75, 0.125], ["V", "4b", 0, 0.25, 0.375], ["O", "16h", 0, 0.0668, 0.2028]], "relaxed_in": "rev-vdW-DF2", "starting_structure": "a measured one from the Crystallography Open Database"}, "values": {"bulk_modulus_in_GPa": 127, "shear_modulus_in_GPa": 46, "Young's_modulus_in_GPa": 123}, "notes_on_the_results": {"notes": ["Elastic constants in GPa (atoms relaxed under strains of about 1%, x along a and y in the plane of a and b): C₁₁ = 231, C₁₂ = 43.8, C₁₃ = 80.3, C₃₃ = 293, C₄₄ = 42.8, C₆₆ = 13.7.", "A polycrystal, by Hill's mean: bulk modulus 127 GPa, shear modulus 45.9 GPa, Young's modulus 123 GPa, Poisson's ratio 0.34. The crystal is so anisotropic that the mean is only a rough guide, since Reuss's and Voigt's bounds put the shear modulus between 35.3 and 56.6 GPa."]}, "run_times": {"this_calculation": ["The learned potential PET-OMat, finite-difference Hessian to precondition DFT's relaxation, 5 runs (12 atoms): 10 to 12 s each on 4 vCPUs, summing to 57 s.", "VASP, rev-vdW-DF2 relaxation in a fixed cell for the elastic constants, 5 runs (12 atoms, 5×5×5 k-mesh, spin-polarised): from 4.8 min (2 steps) to 12 min (4 steps) on 16 vCPUs (Intel Xeon), summing to 50 min.", "Together these used 13 vCPU-hours."]}}